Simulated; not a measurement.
{"material": "Au(001) on Mo₂N(101) (anti-anatase structure)", "family": "metal films on conducting carbides and nitrides", "design": {"metal": "Au(001)", "substrate": "Mo2N(101)"}, "interface": "Au(001) on Mo₂N(101) (anti-anatase structure)", "metal_structure": "fcc", "model": "A clean film on a clean face, at 0 K. It is strained to a common cell with at least six of its atoms to a layer, and never to a smaller one or a multiple of that, even where the two lattices match, so it usually meets the face at many different sites. The work of adhesion is the work to part them, or twice the metal's surface energy if that is less. The contact angle follows from it by the Young–Dupré equation.", "method": "r²SCAN+rVV10 with PAW at 450 eV, in the DFT code. The learned potential PET-MAD searched for the face's reconstruction and the film's placing, and DFT relaxed the lowest that it found, with the ceramic's lower half held and the film's outer layers rigid. There is no dipole correction. Each material's crystal and surface energy, and an insulator's band edges, were calculated once beforehand, and aren't among this design's timed runs.", "check_against_measurements": {"summary": "The work of adhesion was compared with published wetting, mostly read at second hand (Samsonov 1980, Xiao 1996, Nicholas 1998, Frage 2002, and others). Nearly all is of liquid drops, whose works were divided by 0.78, the median ratio of the liquids' measured tensions to the calculated surface energies. Only six pairs on these crystals were scored, too few for a verdict. Changes between Ag, Cu, Co and Ni on TiN were 0.89 J/m² off, against 1.68 for predicting none. The one change of substrate was 2.7 J/m² off, against a single doubtful angle for Co on ZrN, so the least change is supported only for a change of metal. On TiN and TiC, Ag, Cu, Co and Sn came out 0.5 to 1.2 J/m² too high. Pairs that reacted in the laboratory or were disputed were left out, though some are allowed here, such as Co on TiC. The angle was not scored, and the height is unchecked. Those six are all on the rock salt structure. Two that were found later, Cu on Mo₂C and Ag on Ti₂SnC, were missed by 0.1 and 0.2 J/m². The second was calculated to wet fully, so its value is just twice silver's surface energy. The other structures are unchecked, as are films of Sb, Bi and compounds.", "properties": {"work of adhesion": {"bar": "missed, with an error in a change of 1.30 J/m² where at most 0.45 was allowed, on 4 independent changes where 8 were needed", "least_change_taken_as_resolved": "1.5 J/m²"}}}, "caution": "Some of these results are doubtful; see the notes after them.", "work_of_adhesion_J_per_m2": 2.79, "work_to_part_J_per_m2": 2.88, "work_to_part_before_sides_relax_J_per_m2": 3.67, "work_to_part_by_PET_MAD_J_per_m2": 1.82, "given_back_as_sides_relax_J_per_m2": {"film": 0.44, "ceramic": 0.35}, "contact_angle_degrees": 0, "metal_surface_energy_J_per_m2": 1.39, "ceramic_surface_energy_mean_of_both_faces_J_per_m2": 2.63, "first_layer_above_highest_ceramic_atom_angstrom": 1.68, "first_layer_to_nearest_ceramic_atom": {"Au–Mo": {"least_angstrom": 2.65, "mean_angstrom": 2.74, "film_atoms": 9, "film_atoms_near_the_least": 9, "near_means_within_angstrom": 0.35}, "Au–N": {"least_angstrom": 2.36, "mean_angstrom": 3.27, "film_atoms": 9, "film_atoms_near_the_least": 2, "near_means_within_angstrom": 0.35}}, "in_the_top_angstrom_of_a_cell_of_the_bare_face": "1 N and 1 Mo", "area_angstrom2": 76.2, "film_principal_strains": [0.0316, -0.0233], "angle_as_laid_between_film_shortest_in_plane_bond_and_face_shortest_repeat_degrees": 0.0, "k_mesh": [3, 3, 1], "crystals": ["Mo₂N is indexed in I41/amd, with a = 4.248 Å, c = 7.903 Å, as DFT relaxed it. It started from the Crystallography Open Database's entry 1541975, which PET-MAD relaxed first."], "structure_relaxed_by_PET_MAD": {"cell_angstrom": [[-3.635, -7.678, 0.0], [8.11, -3.839, 0.0], [0.0, 0.0, 29.584]], "elements": ["Mo", "Mo", "Mo", "Mo", "N", "N", "N", "N", "N", "N", "N", "N", "Mo", "Mo", "Mo", "Mo", "Mo", "Mo", "Mo", "Mo", "Mo", "Mo", "Mo", "Mo", "Mo", "Mo", "Mo", "Mo", "N", "N", "N", "N", "N", "N", "N", "N", "Mo", "Mo", "Mo", "Mo", "Mo", "Mo", "Mo", "Mo", "Mo", "Mo", "Mo", "Mo", "Mo", "Mo", "Mo", "Mo", "N", "N", "N", "N", "N", "N", "N", "N", "Mo", "Mo", "Mo", "Mo", "Mo", "Mo", "Mo", "Mo", "Mo", "Mo", "Mo", "Mo", "Au", "Au", "Au", "Au", "Au", "Au", "Au", "Au", "Au", "Au", "Au", "Au", "Au", "Au", "Au", "Au", "Au", "Au", "Au", "Au", "Au", "Au", "Au", "Au", "Au", "Au", "Au", "Au", "Au", "Au", "Au", "Au", "Au", "Au", "Au", "Au"], "positions_angstrom": [[0.931, -7.499, 5.693], [2.749, -3.659, 5.693], [5.895, -7.499, 5.693], [7.712, -3.659, 5.693], [1.841, -5.582, 5.5], [3.659, -1.743, 5.5], [6.805, -5.582, 5.5], [4.987, -9.421, 5.5], [-0.752, -6.705, 6.407], [1.065, -2.866, 6.407], [4.211, -6.705, 6.407], [6.029, -2.866, 6.407], [0.201, -4.809, 6.519], [2.019, -0.969, 6.519], [5.165, -4.809, 6.519], [3.347, -8.648, 6.519], [-2.34, -5.95, 7.386], [-0.522, -2.111, 7.386], [2.624, -5.95, 7.386], [4.441, -2.111, 7.386], [0.314, -7.211, 8.244], [2.132, -3.372, 8.244], [5.278, -7.211, 8.244], [7.096, -3.372, 8.244], [-0.308, -4.564, 9.161], [1.509, -0.724, 9.161], [4.655, -4.564, 9.161], [2.838, -8.403, 9.161], [-1.33, -6.432, 9.241], [0.487, -2.593, 9.241], [3.633, -6.432, 9.241], [5.451, -2.593, 9.241], [1.153, -7.596, 10.17], [2.971, -3.756, 10.17], [6.117, -7.596, 10.17], [7.934, -3.756, 10.17], [1.974, -5.634, 10.222], [3.792, -1.795, 10.222], [6.938, -5.634, 10.222], [5.12, -9.474, 10.222], [-0.518, -6.803, 11.213], [1.286, -2.96, 11.209], [4.402, -6.792, 11.196], [6.251, -2.953, 11.136], [-0.949, -4.283, 12.018], [0.894, -0.406, 11.966], [4.028, -4.229, 12.008], [2.162, -8.121, 12.027], [1.465, -5.381, 12.868], [3.047, -1.427, 13.11], [6.364, -5.395, 12.914], [4.488, -9.174, 12.95], [0.525, -7.333, 13.004], [2.356, -3.442, 12.97], [5.428, -7.326, 12.917], [7.323, -3.5, 12.844], [-0.1, -4.614, 15.19], [0.244, -1.709, 15.72], [4.099, -5.308, 15.692], [2.111, -9.453, 15.627], [-0.881, -6.34, 14.072], [0.66, -2.932, 14.034], [3.85, -6.481, 14.057], [5.764, -2.771, 13.886], [1.56, -7.803, 14.74], [3.392, -3.75, 14.725], [-1.874, -3.929, 14.711], [-3.362, -7.738, 14.552], [1.609, -5.339, 15.65], [2.246, -1.49, 15.668], [6.136, -5.322, 15.516], [4.079, -9.19, 15.56], [1.203, -12.554, 17.997], [-1.339, -11.107, 17.676], [4.08, -13.5, 17.908], [2.47, -10.072, 17.81], [-0.166, -8.505, 17.968], [6.253, -10.437, 16.75], [-0.746, -14.92, 17.424], [-2.987, -13.499, 18.118], [2.034, -15.432, 17.438], [1.946, -14.268, 20.011], [-0.812, -12.975, 19.945], [-3.53, -11.582, 19.954], [3.244, -11.678, 19.923], [0.486, -10.457, 19.939], [-2.188, -9.103, 19.934], [4.316, -9.059, 19.67], [1.694, -7.879, 20.007], [-1.294, -6.472, 19.907], [1.184, -12.304, 22.034], [-1.519, -11.025, 22.034], [3.887, -13.584, 22.034], [2.396, -9.745, 22.034], [-0.307, -8.465, 22.034], [5.099, -11.025, 22.034], [-0.028, -14.864, 22.034], [-2.731, -13.584, 22.034], [2.676, -16.144, 22.034], [1.93, -14.224, 24.084], [-0.773, -12.944, 24.084], [-3.476, -11.664, 24.084], [3.142, -11.664, 24.084], [0.438, -10.385, 24.084], [-2.265, -9.105, 24.084], [4.353, -9.105, 24.084], [1.65, -7.825, 24.084], [-1.053, -6.546, 24.084]]}, "structure_relaxed_by_DFT": {"cell_angstrom": [[-3.635, -7.678, 0.0], [8.11, -3.839, 0.0], [0.0, 0.0, 29.584]], "elements": ["Mo", "Mo", "Mo", "Mo", "N", "N", "N", "N", "N", "N", "N", "N", "Mo", "Mo", "Mo", "Mo", "Mo", "Mo", "Mo", "Mo", "Mo", "Mo", "Mo", "Mo", "Mo", "Mo", "Mo", "Mo", "N", "N", "N", "N", "N", "N", "N", "N", "Mo", "Mo", "Mo", "Mo", "Mo", "Mo", "Mo", "Mo", "Mo", "Mo", "Mo", "Mo", "Mo", "Mo", "Mo", "Mo", "N", "N", "N", "N", "N", "N", "N", "N", "Mo", "Mo", "Mo", "Mo", "Mo", "Mo", "Mo", "Mo", "Mo", "Mo", "Mo", "Mo", "Au", "Au", "Au", "Au", "Au", "Au", "Au", "Au", "Au", "Au", "Au", "Au", "Au", "Au", "Au", "Au", "Au", "Au", "Au", "Au", "Au", "Au", "Au", "Au", "Au", "Au", "Au", "Au", "Au", "Au", "Au", "Au", "Au", "Au", "Au", "Au"], "positions_angstrom": [[0.931, -7.499, 5.693], [2.749, -3.659, 5.693], [5.895, -7.499, 5.693], [7.712, -3.659, 5.693], [1.841, -5.582, 5.5], [3.659, -1.743, 5.5], [6.805, -5.582, 5.5], [4.987, -9.421, 5.5], [-0.752, -6.705, 6.407], [1.065, -2.866, 6.407], [4.211, -6.705, 6.407], [6.029, -2.866, 6.407], [0.201, -4.809, 6.519], [2.019, -0.969, 6.519], [5.165, -4.809, 6.519], [3.347, -8.648, 6.519], [-2.34, -5.95, 7.386], [-0.522, -2.111, 7.386], [2.624, -5.95, 7.386], [4.441, -2.111, 7.386], [0.314, -7.211, 8.244], [2.132, -3.372, 8.244], [5.278, -7.211, 8.244], [7.096, -3.372, 8.244], [-0.308, -4.564, 9.161], [1.509, -0.724, 9.161], [4.655, -4.564, 9.161], [2.838, -8.403, 9.161], [-1.33, -6.432, 9.241], [0.487, -2.593, 9.241], [3.633, -6.432, 9.241], [5.451, -2.593, 9.241], [1.153, -7.596, 10.17], [2.971, -3.756, 10.17], [6.117, -7.596, 10.17], [7.934, -3.756, 10.17], [1.974, -5.634, 10.222], [3.792, -1.795, 10.222], [6.938, -5.634, 10.222], [5.12, -9.474, 10.222], [-0.511, -6.829, 11.146], [1.307, -2.944, 11.162], [4.431, -6.817, 11.165], [6.248, -2.964, 11.158], [-0.935, -4.266, 11.944], [0.85, -0.407, 12.002], [3.944, -4.205, 11.958], [2.154, -8.098, 12.004], [1.614, -5.483, 12.891], [3.192, -1.531, 13.01], [6.35, -5.352, 12.879], [4.461, -9.143, 12.919], [0.524, -7.303, 13.007], [2.278, -3.472, 12.983], [5.524, -7.333, 12.938], [7.236, -3.438, 12.942], [-0.058, -4.652, 13.817], [0.367, -1.518, 15.811], [5.078, -4.664, 14.444], [2.04, -9.225, 15.638], [-1.162, -6.615, 13.911], [0.617, -2.616, 13.94], [3.936, -6.448, 13.905], [5.621, -2.684, 14.011], [1.38, -7.544, 14.835], [3.111, -3.94, 14.742], [-1.792, -3.984, 14.808], [-3.447, -7.553, 14.64], [0.809, -4.995, 15.598], [2.344, -1.399, 15.505], [6.483, -5.543, 15.679], [3.961, -9.014, 15.52], [1.524, -12.43, 17.895], [-1.096, -11.235, 17.458], [4.337, -14.175, 17.832], [2.676, -9.893, 17.811], [-0.137, -8.638, 17.859], [6.424, -10.198, 16.643], [-0.379, -13.903, 16.528], [-2.695, -13.84, 17.975], [1.833, -15.391, 17.417], [2.213, -14.338, 19.889], [-0.543, -13.166, 19.739], [-3.228, -11.938, 19.892], [3.562, -11.807, 19.711], [0.651, -10.571, 19.824], [-2.039, -9.335, 19.784], [4.567, -9.173, 19.664], [1.915, -8.03, 19.847], [-1.117, -6.686, 19.707], [1.414, -12.492, 21.835], [-1.289, -11.212, 21.835], [4.117, -13.772, 21.835], [2.626, -9.933, 21.835], [-0.078, -8.653, 21.835], [5.329, -11.212, 21.835], [0.202, -15.052, 21.835], [-2.501, -13.772, 21.835], [2.906, -16.331, 21.835], [2.16, -14.412, 23.885], [-0.543, -13.132, 23.885], [-3.247, -11.852, 23.885], [3.372, -11.852, 23.885], [0.668, -10.573, 23.885], [-2.035, -9.293, 23.885], [4.583, -9.293, 23.885], [1.88, -8.013, 23.885], [-0.823, -6.733, 23.885]]}, "work_of_adhesion_is_capped": "The calculated work to part is larger than the metal's own work of cohesion, so the work of adhesion is the latter. The work to part is the interface's, and a margin of under about 0.1 J/m² doesn't settle which would break first.", "notes_on_the_results": {"warnings": ["The first layer's atoms have moved sideways against one another by 0.8 Å in rms, so that layer has turned or rearranged under the rest of the film, and the results are for that structure. In PET-MAD this placing takes 1.82 J/m² to part, against a median of 1.81 for all 16.", "Relaxed from where they part, the two sides would give 3.11 J/m². The work to part is less, since a side lies lower when it's relaxed as it was first made."]}, "run_times": ["search of a film's placings with PET-MAD (108 atoms): 179 s on 16 vCPUs (AMD EPYC).", "r²SCAN+rVV10 relaxation of a slab, 6 runs (36 to 108 atoms): 37 to 2,428 s each on 16 vCPUs (AMD EPYC)."]}